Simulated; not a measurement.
{"fragment": "CCCHCCO", "formula": "C5HO", "face": "Cu(111)", "about": "Part of a network of reactions for the thermal atomic layer deposition of Cu on itself. The slab was cut from the crystal at rev-vdW-DF2's lattice (a = 3.608 Å), and is 6.2 Å thick, with its lowest 50% of atoms held. In rev-vdW-DF2's tests of this slab with Cl, CO and an adatom, a finer k-mesh than the energies' moved an energy of adsorption by up to 0.02 eV (1.4%), a wider cell (where the site was the same) by 0.03 eV (2.2%), and more held layers by 0.04 eV (3.0%), where the percentages are of those energies' mean size.", "method": "Plane-wave PAW DFT. rev-vdW-DF2 made the structures and vibrations, from starts that learned potentials proposed, and r²SCAN+rVV10, optB88-vdW and RPBE are single points on those structures. optB88-vdW is close kin to rev-vdW-DF2, so their agreement shows little, and RPBE has no dispersion, so it binds large fragments too weakly. A star marks what is adsorbed. Each fragment is alone in its cell on a clean face, where a film that grows is crowded and rough. Energies are electronic, with no zero-point energy unless they say so. The slab is Cu64, with its lowest 32 atoms held, in a cell of 0.90 nm² by 22.5 Å, with a dipole correction. Its k-mesh is 2×2 shifted for structures and 4×4 shifted for energies, which are extrapolated from a Gaussian smearing of 0.2 eV. Each energy had a search for lower electronic states. rev-vdW-DF2's also tested for a magnet, and the other methods have spin only where it found one. Free molecules and solids were relaxed in rev-vdW-DF2 too, in cells and meshes of their own, and each method has one cutoff for them and the slab. Atoms count as bonded within 1.22 times the sum of their covalent radii plus 0.1 Å, and hollows of different stacking aren't told apart. Wavenumbers are with the slab held still, so by the reduced mass the stretch of a bond to one of its atoms is too low, by up to about half where that atom is much the lighter.", "search": "The learned potential PET-MAD relaxed 112 starts, which were made by docking it at random sites. It then tried 96 changes to the lowest. Another learned potential relaxed 144 more starts. DFT relaxed 5 of the proposed structures.", "known_errors": ["Against 9 binding energies of H, O and small molecules on Ru, Rh and Ir, derived from measurements, the mean absolute error was 0.33 eV (29% of the mean size) in rev-vdW-DF2, 0.49 (43%) in r²SCAN+rVV10, 0.33 (29%) in optB88-vdW and 0.29 (25%) in RPBE. In rev-vdW-DF2, all of them were too strong. RPBE's error is mostly that of NH₃ and two alkanes, which it binds too weakly or not at all. In rev-vdW-DF2, 7 differences between them of over 0.2 eV (0.61 on average) were 25% off, and 100% had the right sign. So rev-vdW-DF2 missed our pass mark (0.2 eV and 25%, with differences under 50% off and 85% right in sign). Trends between faces are barely tested. No measured case had a halogen, a precursor or a large ligand, or was on Mo or a compound.", "A random 75 early fragments were searched again, about three times as hard and from another seed. In rev-vdW-DF2 that found a state over 0.1 eV lower (3% of a mean formation energy) in 6 of them, by at most 0.8 eV. The larger ones among them had had about 50 to 65 starts on PET-MAD, where later ones have 112."], "first_starts_that_became_something_else_on_PET-MAD": {"cyclo[C(CO)CCCH]*": 1}, "formation_energy_eV": {"reaction": "5 CH4(g) + H2O(g) → CCCHCCO* + 10.5 H2(g)", "rev-vdW-DF2": 9.3, "r²SCAN+rVV10": 10.0, "optB88-vdW": 9.13, "RPBE": 10.69, "range": "1.56 eV, 16% of their mean size (0.87 eV without RPBE)", "signs": "agree"}, "in_rev-vdW-DF2": {"bonded": "C to 3 Cu; C to 1 Cu (×2)", "bonds_to_the_slab_Å": {"C1–Cu(s)": [1.94, 2.05, 2.06], "C2–Cu(s)": [2.21], "C5–Cu(s)": [2.02]}, "own_bonds_Å": {"C1–C2": 1.28, "C2–C3": 1.37, "C3–H4": 1.1, "C3–C5": 1.41, "C5–C6": 1.33, "C6–O7": 1.17}, "bader_charge_e": -0.73, "bader_charges_e": {"C1": -0.32, "C2": -0.34, "C3": 0.11, "H4": 0.07, "C5": -0.01, "C6": 0.83, "O7": -1.07}, "work_function_eV": {"clean": 5.02, "with_it": 4.65}, "d_band_centre_of_the_bonded_atoms_when_clean_eV": -2.44, "largest_move_of_a_slab_atom_Å": 0.21, "wavenumbers_cm-1": "31 86 94 135 219 238 265 287 361 391 517 531 566 773 976 1088 1244 1417 1804 2056 3031", "poses_and_their_eV_above_it_on_the_structures_mesh": [["C to 3 Cu; C to 1 Cu (×2)", 0.0], ["C to 3 Cu; C to 2 Cu (×2); C to 1 Cu", 0.05], ["C to 3 Cu; C to 2 Cu (×2); C to 1 Cu", 0.11], ["C to 3 Cu; C to 1 Cu; C to 2 Cu", 0.11]], "structure_Å": "C1 0.00 0.00 1.37; C2 -0.68 0.84 2.07; C3 -1.34 1.78 2.81; H4 -1.22 1.78 3.90; C5 -2.15 2.76 2.19; C6 -2.81 3.72 2.84; O7 -3.43 4.59 3.31; Cu(s) 0.09 -1.49 0.12; Cu(s) -1.26 0.77 -0.06; Cu(s) 1.39 0.74 0.07; Cu(s) -2.49 2.98 0.21"}, "run_times": ["a search for a fragment's poses with the learned potential PET-MAD (71 atoms): 812 s on 16 vCPUs (AMD EPYC).", "relaxations with a learned potential, and not DFT (71 atoms): 22 s on one shared H100.", "rev-vdW-DF2 relaxation of a slab, 6 runs (64 to 71 atoms): 33 to 205 s each on 16 vCPUs (AMD EPYC, Intel Xeon).", "rev-vdW-DF2 single point on a slab, with a search for lower electronic states, 4 runs (64 to 71 atoms): 61 to 997 s each on 16 vCPUs (AMD EPYC, Intel Xeon).", "r²SCAN+rVV10 single point on a slab, with a search for lower electronic states, 2 runs (64 to 71 atoms): 156 to 246 s each on 16 vCPUs (AMD EPYC).", "optB88-vdW single point on a slab, with a search for lower electronic states, 2 runs (64 to 71 atoms): 51 to 80 s each on 16 vCPUs (AMD EPYC).", "RPBE single point on a slab, with a search for lower electronic states, 2 runs (64 to 71 atoms): 42 s each on 16 vCPUs (AMD EPYC).", "rev-vdW-DF2 force constants of an adsorbate by finite differences in the DFT code, 2 runs (71 atoms): 555 to 587 s each on 16 vCPUs (Intel Xeon)."]}